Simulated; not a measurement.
{"formula": "LaFe4Al8", "space_group": "I4/mmm", "property": "surface energy and work function", "of": {"face": "(1 0 1)", "terminations": ["Al, with Fe2Al2 at 0.67 Å beneath it as cut", "Al, with LaFe2Al2 at 1.18 Å beneath it as cut"]}, "method": {"name": "r²SCAN on a slab", "program": "dft", "known_error": "In our r²SCAN tests on four faces of Fe and Ni, work functions were 0.25 to 1.0 eV too low, and Fe's mean surface energy matched measurement; other magnets' are untested."}, "notes": ["The slab was started in the crystal's magnetic order, and no other was tried at the face.", "The surface stress is rough: in our test on one face of a metal, it went from 0.8 to 1.9 N/m with the mesh and the thickness.", "The moments are sizes, for each element's outermost atoms, however deep those lie. Each is within a sphere whose radius is about 0.4 of its atom's shortest bond, so a change in that bond at the face changes the value by that alone.", "The cut breaks 22.0 Al–Al (2.71 to 3.16 Å), 17.6 Fe–Al (2.56 to 2.70 Å), 11.0 La–Al (3.08 to 3.23 Å), 4.4 Fe–Fe (2.51 Å) and 4.4 La–Fe (3.39 Å) bonds per nm², for the two new faces together.", "The slab's two sides differ, so its energy and stress are their means, and any pair of numbers is in the order of the terminations.", "The slab is bare and stoichiometric. A learned potential (PET-OMat) chose its cut and starting positions, from which r²SCAN relaxed it, with its middle held. A reconstruction may have been missed, and no other thickness was tried.", "The remaining notes are on the crystal's structure and ground state.", "r²SCAN can give a metal moments that are too large, or that the real one lacks, and can choose the wrong order."], "values": {"mean_surface_energy_J_per_m2": 1.66, "work_function_eV": [4.28, 3.79], "mean_tensile_surface_stress_averaged_over_directions_N_per_m": 0.8, "outer_atoms_move_out_from_slab_middle_A": [{"Al": -0.25}, {"Al": -0.08}], "moment_within_spheres_of_topmost_atoms_μB": [{"Fe": 2.55}, {"Fe": 2.57}], "their_moment_within_spheres_in_the_crystal_μB": [{"Fe": 2.22}, {"Fe": 2.22}]}, "structure": {"cell": {"a": 8.901, "c": 5.015}, "sites": [["La", "2a", 0, 0, 0], ["Fe", "8f", 0.25, 0.25, 0.25], ["Al", "8i", 0.3468, 0, 0], ["Al", "8j", 0.2712, 0.5, 0]], "relaxed_in": "r²SCAN", "starting_structure": "a calculated one from the Materials Project", "slab": {"atoms": 78, "thickness_A": 13.1, "surface_cell": {"a": 8.89, "b": 10.22, "gamma": 90.0}}}, "ground_state": {"method": "r²SCAN", "program": "dft", "energy_above_hull_meV_per_atom": 0, "magnetic_order": "antiferromagnetic"}, "notes_on_the_results": {"notes": ["Another cut of this face gives 1.68 J/m², as the mean of its two sides."]}, "run_times": {"this_property": ["The learned potential PET-OMat, first guess at the structure, which DFT may not use (26 atoms): 8 s on 4 vCPUs (AMD EPYC).", "The learned potential PET-OMat, screening and relaxations of candidate slabs, 4 runs: from 50 s (at most 96 atoms, 1 face) to 3.0 min (at most 183 atoms, 6 faces) on 16 vCPUs (AMD EPYC), summing to 6.6 min.", "r²SCAN relaxation in a fixed cell, 5 runs (spin-polarised, cell with vacuum): from 3.1 min (52 atoms, 24 k-points, 6 steps) to 6.3 min (78 atoms, 20 k-points, 5 steps) on 16 vCPUs (AMD EPYC), summing to 25 min.", "r²SCAN single point, 8 runs (spin-polarised): from 47 s (26 atoms, 616 k-points) to 4.3 min (52 atoms, 55 k-points, cell with vacuum) on 16 vCPUs (AMD EPYC), summing to 22 min.", "Together these used 14 vCPU-hours.", "These runs were for 5 cuts of its faces together."]}}